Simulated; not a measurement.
{"formula": "K2CrOF5", "space_group": "Cmcm", "property": "relaxed structure and formation energy", "method": {"name": "r²SCAN+U (U = 1 eV on Cr)", "program": "dft", "known_error": "On oxides and halides with a U in our tests, it missed measured formation enthalpies by 0.03 eV per atom and volumes by 1% on average. Its competing phases and elements may have used one too. Put on one zero, their energies agreed within 0.13 meV per atom in nine of ten, but about one magnetic run in fifty ended in another state."}, "notes": ["The hull is built from a list of measured and predicted phases of these elements, in the same method. Most of those were relaxed by a learned potential and then loosely by DFT, which in a few left the potential's cell as it was.", "The energies of the metals with a U, and of O₂, F₂ and Cl₂, each have a shift that is fitted to measured formation enthalpies.", "In our tests on fluorides of Cr and Co, the method favoured the metal's higher valence by about 0.2 eV per metal atom, which bears on the energy above the hull.", "A label such as F1 counts that element's sites, in the structure's order.", "The formation energy is relative to bcc K, Cr's fitted energy, O₂'s fitted energy and F₂'s fitted energy.", "In our tests on five chlorides and bromides, the gap in r²SCAN with a U was up to 1.5 eV too narrow. We have tested no fluoride, whose gap may be several eV too narrow.", "r²SCAN+U can choose the wrong magnetic order, or give one to a crystal that really has none."], "caution": "Some of these results are doubtful; see the notes after them.", "values": {"formation_energy_eV_per_atom": -2.736, "energy_above_hull_meV_per_atom": 52, "band_gap_eV": 2.18, "gap_is_direct": true, "least_direct_gap_eV": 2.18, "density_g_per_cm3": 2.97, "volume_Å3_per_atom": 15.0, "magnetic_order": "antiferromagnetic", "kind_of_order_is_decided_in_this_method": false, "net_moment_μB_per_formula_unit": 0.0, "dimensions_of_bonding": 3, "is_polar": false, "nearest_neighbours_Å": {"Cr–O": 1.57, "Cr–F": 1.84, "K–F": 2.78}, "neighbours": {"K": "10 F at 2.78 to 3.02 Å and 2 O at 3.16 Å [KF₁₀O₂ cuboctahedron]", "Cr": "1 O at 1.57 Å and 5 F (2 at 1.84, 2 at 1.85 and 1 at 1.94 Å) [CrOF₅ octahedron, uneven bonds, angles 83 to 97°]", "O": "1 Cr at 1.57 Å and 4 K at 3.16 Å", "F1": "1 Cr at 1.94 Å and 4 K at 2.78 Å", "F2": "1 Cr at 1.84 Å and 4 K (2 at 2.78 and 2 at 3.02 Å)", "F3": "1 Cr at 1.85 Å and 4 K (2 at 2.80 and 2 at 2.90 Å)"}, "shortest_distances_of_other_pairs_Å": {"K–Cr": 3.54, "K–K": 3.68}, "lowest_mixture_of_other_formulas": [{"formula": "K2CrF5", "space_group": "Pnma", "share_of_atoms": 0.889, "formation_energy_eV_per_atom": -3.136, "structure_is_by_analogy": true}, {"formula": "O2", "share_of_atoms": 0.111}], "energy_above_that_mixture_meV_per_atom": 52}, "structure": {"cell": {"a": 8.482, "b": 7.763, "c": 8.202}, "sites": [["K", "8e", 0.217, 0, 0], ["Cr", "4c", 0, 0.2928, 0.25], ["O", "4c", 0, 0.4945, 0.25], ["F", "4c", 0, 0.0427, 0.25], ["F", "8f", 0, 0.2665, 0.0269], ["F", "8g", 0.2161, 0.265, 0.25]], "relaxed_in": "r²SCAN+U (U = 1 eV on Cr)", "before_relaxation": {"source": "a calculated one from the Materials Project", "space_group": "C2/c", "cell": {"a": 9.689, "b": 7.773, "c": 8.303, "beta": 95.84}, "sites": [["K", "8f", 0.1982, 0.0025, 0.0224], ["Cr", "4e", 0, 0.3206, 0.25], ["O", "4e", 0, 0.5267, 0.25], ["F", "4e", 0, 0.0642, 0.25], ["F", "8f", 0.0606, 0.2917, 0.469], ["F", "8f", 0.1865, 0.2974, 0.2044]]}}, "notes_on_the_results": {"notes": ["DFT reaches this structure both by itself and after a learned potential has taken the relaxation's first steps. No distortion of lower symmetry was looked for, except any that an order of spins or orbitals brings, so the crystal may be unstable against one.", "The lowest orders that were compared lie within 1 meV per magnetic atom of each other, so in this method the crystal would order only below about 10 K, if at all, unless other pairs of spins couple more strongly.", "The crystal's relaxation began in space group C2/c with 18 atoms in the primitive cell, and ended within 0.03 Å of the higher symmetry of space group Cmcm.", "No other structure of this formula was found to lie lower.", "The magnetic order is undecided, since the lowest states are too close to rank with confidence.", "The gap depends on the order: in r²SCAN+U and on the same k-points, another state, with a net moment of 1.0 μB per formula unit, has a gap that is 0.18 eV narrower.", "Occupations of the d shells' natural orbitals, out of 1 for each spin, with U = 1 eV on Cr: Cr, majority 0.97, 0.45 × 2, 0.44, 0.33 and minority 0.39, 0.31, 0.30 × 2, 0.16.", "The electrons with a U may settle in several states, and this is the lowest that a search found in this cell.", "The band gap is direct, at the zone-boundary point k = (0, 0, 0.5). Here k is in the reciprocal axes of the conventional cell."]}, "run_times": {"relaxation_and_ground_state": ["r²SCAN+U single point, 9 runs (18 atoms, 32 k-points): from 10 s (light settings) to 24 s (spin-polarised) on 4 vCPUs (AMD EPYC), summing to 3.0 min.", "r²SCAN+U single point, 15 runs (spin-polarised): from 9 s (36 atoms, 16 k-points, light settings) to 52 s (36 atoms, 64 k-points, light settings) on 16 vCPUs, summing to 4.8 min.", "r²SCAN+U search for the lowest filling of the orbitals, 3 runs (18 atoms, 8 k-points, spin-polarised, light settings): 15 to 34 s each on 4 vCPUs (AMD EPYC), summing to 64 s.", "r²SCAN+U relaxation, 8 runs (18 atoms, spin-polarised): from 10 s (30 k-points, 2 steps) to 31 s (32 k-points, 6 steps) on 16 vCPUs (AMD EPYC), summing to 2.9 min.", "r²SCAN+U single point with band energies, 2 runs (18 atoms, 150 k-points, spin-polarised): 23 s (bands at 4 k-points) and 38 s (bands at 53 k-points) on 16 vCPUs (AMD EPYC).", "Together these used 2.6 vCPU-hours."]}}